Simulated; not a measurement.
{"formula": "Nb3B2", "space_group": "P4/mbm", "property": "shifts of the vibrations at Γ with pressure", "method": {"name": "harmonic modes at Γ, from force constants by perturbation theory in r²SCAN, in cells with 2% less and more volume, with the shape and atoms relaxed", "program": "The DFT code, with our own scripts for the modes and their slopes", "known_error": "In our only test on a metal, Sb, the slope was nearly twice the measured one, while in 14 insulators without moments, half of 62 measured slopes, all under 10 cm⁻¹ per GPa, were met within 0.4."}, "notes": ["A Grüneisen parameter is −d ln ν/d ln V, and a slope is that times the frequency over the bulk modulus, both at zero pressure and 0 K.", "In our tests, two codes' Grüneisen parameters differed by up to 0.15 for lines above 170 cm⁻¹, and mostly by up to 0.4 for those from 90 to 150, and none under 90 was compared.", "The k-points can move a metal's low modes far: in our tests a denser mesh raised one by half in one metal, and made a large imaginary one real in another."], "caution": "Some of these results are doubtful; see the notes after them.", "structure": {"cell": {"a": 6.206, "c": 3.296}, "sites": [["Nb", "2a", 0, 0, 0], ["Nb", "4h", 0.1784, 0.6784, 0.5], ["B", "4g", 0.3946, 0.8946, 0]], "relaxed_in": "r²SCAN", "starting_structure": "a calculated one from the Materials Project"}, "values": {"highest_mode_slope_cm-1_per_GPa": 4.4, "highest_mode_gruneisen_parameter": 1.67, "least_gruneisen_parameter_of_modes_from_50_cm-1": 1.08, "modes": [{"frequency_cm-1": 193, "symmetry": "A1u", "allowed_in": "neither Raman nor infrared", "gruneisen_parameter": 1.08, "slope_cm-1_per_GPa": 0.9, "kinetic_energy_and_motion": "Nb 100%"}, {"frequency_cm-1": 196, "symmetry": "B1g", "allowed_in": "Raman", "gruneisen_parameter": 1.22, "slope_cm-1_per_GPa": 1.0, "kinetic_energy_and_motion": "Nb 99%"}, {"frequency_cm-1": 198, "symmetry": "A1g", "allowed_in": "Raman", "gruneisen_parameter": 1.69, "slope_cm-1_per_GPa": 1.4, "kinetic_energy_and_motion": "Nb 99%"}, {"frequency_cm-1": 202, "symmetry": "Eg", "allowed_in": "Raman", "gruneisen_parameter": 1.67, "slope_cm-1_per_GPa": 1.4, "kinetic_energy_and_motion": "Nb 100%"}, {"frequency_cm-1": 207, "symmetry": "Eu", "allowed_in": "infrared", "gruneisen_parameter": 1.36, "slope_cm-1_per_GPa": 1.2, "kinetic_energy_and_motion": "Nb 99%"}, {"frequency_cm-1": 224, "symmetry": "B1u", "allowed_in": "neither Raman nor infrared", "gruneisen_parameter": 1.64, "slope_cm-1_per_GPa": 1.5, "kinetic_energy_and_motion": "Nb 98%"}, {"frequency_cm-1": 236, "symmetry": "Eu", "allowed_in": "infrared", "gruneisen_parameter": 1.13, "slope_cm-1_per_GPa": 1.1, "kinetic_energy_and_motion": "Nb 96%"}, {"frequency_cm-1": 257, "symmetry": "A2u", "allowed_in": "infrared", "gruneisen_parameter": 1.34, "slope_cm-1_per_GPa": 1.4, "kinetic_energy_and_motion": "Nb 99%"}, {"frequency_cm-1": 258, "symmetry": "B2g", "allowed_in": "Raman", "gruneisen_parameter": 1.93, "slope_cm-1_per_GPa": 2.0, "kinetic_energy_and_motion": "Nb 100%"}, {"frequency_cm-1": 262, "symmetry": "A2g", "allowed_in": "neither Raman nor infrared", "gruneisen_parameter": 1.16, "slope_cm-1_per_GPa": 1.2, "kinetic_energy_and_motion": "Nb 98%"}, {"frequency_cm-1": 286, "symmetry": "Eu", "allowed_in": "infrared", "gruneisen_parameter": 1.55, "slope_cm-1_per_GPa": 1.8, "kinetic_energy_and_motion": "Nb 99%"}, {"frequency_cm-1": 476, "symmetry": "A2u", "allowed_in": "infrared", "gruneisen_parameter": 1.7, "slope_cm-1_per_GPa": 3.3, "kinetic_energy_and_motion": "B 92%; shifts B₂ groups"}, {"frequency_cm-1": 484, "symmetry": "Eu", "allowed_in": "infrared", "gruneisen_parameter": 1.64, "slope_cm-1_per_GPa": 3.3, "kinetic_energy_and_motion": "B 93%; shifts B₂ groups"}, {"frequency_cm-1": 492, "symmetry": "Eg", "allowed_in": "Raman", "gruneisen_parameter": 1.59, "slope_cm-1_per_GPa": 3.2, "kinetic_energy_and_motion": "B 100%; turns B₂ groups"}, {"frequency_cm-1": 493, "symmetry": "B1u", "allowed_in": "neither Raman nor infrared", "gruneisen_parameter": 1.57, "slope_cm-1_per_GPa": 3.2, "kinetic_energy_and_motion": "B 98%; shifts B₂ groups"}, {"frequency_cm-1": 527, "symmetry": "Eu", "allowed_in": "infrared", "gruneisen_parameter": 1.6, "slope_cm-1_per_GPa": 3.5, "kinetic_energy_and_motion": "B 94%; shifts B₂ groups"}, {"frequency_cm-1": 559, "symmetry": "A2g", "allowed_in": "neither Raman nor infrared", "gruneisen_parameter": 1.46, "slope_cm-1_per_GPa": 3.4, "kinetic_energy_and_motion": "B 98%; turns B₂ groups"}, {"frequency_cm-1": 564, "symmetry": "B1g", "allowed_in": "Raman", "gruneisen_parameter": 1.45, "slope_cm-1_per_GPa": 3.4, "kinetic_energy_and_motion": "B 99%; turns B₂ groups"}, {"frequency_cm-1": 599, "symmetry": "A1g", "allowed_in": "Raman", "gruneisen_parameter": 1.75, "slope_cm-1_per_GPa": 4.3, "kinetic_energy_and_motion": "B 99%; stretches B–B"}, {"frequency_cm-1": 649, "symmetry": "B2g", "allowed_in": "Raman", "gruneisen_parameter": 1.67, "slope_cm-1_per_GPa": 4.4, "kinetic_energy_and_motion": "B 100%; stretches B–B"}], "bulk_modulus_GPa": 243, "percent_change_of_axes_for_1_percent_of_volume": {"a": 0.32, "c": 0.36}}, "ground_state": {"method": "r²SCAN", "program": "dft", "energy_above_hull_meV_per_atom": 0, "magnetic_order": "none"}, "notes_on_the_results": {"notes": ["If it's really a metal, free electrons largely hide the infrared lines.", "A separate calculation of its harmonic spectrum, by frozen waves, found no imaginary mode at its own wavevectors."]}, "run_times": {"this_property": ["r²SCAN relaxation in a fixed cell, 5 runs (10 atoms, 640 k-points): from 6 s (2 steps) to 9 s (3 steps) on 16 vCPUs (AMD EPYC), summing to 36 s.", "r²SCAN DFPT Γ-point phonons with their ground state, 3 runs (10 atoms, 640 k-points): 3.7 to 4.1 min each on 16 vCPUs, summing to 12 min.", "Together these used 3.3 vCPU-hours."]}}